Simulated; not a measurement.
{"fragment": "CH3C(N)N", "formula": "C2H3N2", "face": "Cu(111)", "about": "Part of a network of reactions for the thermal atomic layer deposition of Cu on itself. The slab was cut from the crystal at rev-vdW-DF2's lattice (a = 3.608 Å), and is 6.2 Å thick, with its lowest 50% of atoms held. In rev-vdW-DF2's tests of this slab with Cl, CO and an adatom, a finer k-mesh than the energies' moved an energy of adsorption by up to 0.02 eV (1.4%), a wider cell (where the site was the same) by 0.03 eV (2.2%), and more held layers by 0.04 eV (3.0%), where the percentages are of those energies' mean size.", "method": "Plane-wave PAW DFT. rev-vdW-DF2 made the structures and vibrations, from starts that learned potentials proposed, and r²SCAN+rVV10, optB88-vdW and RPBE are single points on those structures. optB88-vdW is close kin to rev-vdW-DF2, so their agreement shows little, and RPBE has no dispersion, so it binds large fragments too weakly. A star marks what is adsorbed. Each fragment is alone in its cell on a clean face, where a film that grows is crowded and rough. Energies are electronic, with no zero-point energy unless they say so. The slab is Cu64, with its lowest 32 atoms held, in a cell of 0.90 nm² by 22.5 Å, with a dipole correction. Its k-mesh is 2×2 shifted for structures and 4×4 shifted for energies, which are extrapolated from a Gaussian smearing of 0.2 eV. Each energy had a search for lower electronic states. rev-vdW-DF2's also tested for a magnet, and the other methods have spin only where it found one. Free molecules and solids were relaxed in rev-vdW-DF2 too, in cells and meshes of their own, and each method has one cutoff for them and the slab. Atoms count as bonded within 1.22 times the sum of their covalent radii plus 0.1 Å, and hollows of different stacking aren't told apart. Wavenumbers are with the slab held still, so by the reduced mass the stretch of a bond to one of its atoms is too low, by up to about half where that atom is much the lighter.", "search": "The learned potential PET-MAD relaxed 112 starts, which were made by docking it at random sites. It then tried 64 changes to the lowest. Another learned potential relaxed 144 more starts. DFT relaxed 3 of the proposed structures.", "known_errors": ["Against 9 binding energies of H, O and small molecules on Ru, Rh and Ir, derived from measurements, the mean absolute error was 0.33 eV (29% of the mean size) in rev-vdW-DF2, 0.49 (43%) in r²SCAN+rVV10, 0.33 (29%) in optB88-vdW and 0.29 (25%) in RPBE. In rev-vdW-DF2, all of them were too strong. RPBE's error is mostly that of NH₃ and two alkanes, which it binds too weakly or not at all. In rev-vdW-DF2, 7 differences between them of over 0.2 eV (0.61 on average) were 25% off, and 100% had the right sign. So rev-vdW-DF2 missed our pass mark (0.2 eV and 25%, with differences under 50% off and 85% right in sign). Trends between faces are barely tested. No measured case had a halogen, a precursor or a large ligand, or was on Mo or a compound.", "A random 75 early fragments were searched again, about three times as hard and from another seed. In rev-vdW-DF2 that found a state over 0.1 eV lower (3% of a mean formation energy) in 6 of them, by at most 0.8 eV. The larger ones among them had had about 50 to 65 starts on PET-MAD, where later ones have 112."], "first_starts_that_became_something_else_on_PET-MAD": {"cyclo[C(CH3)NN]*": 2}, "formation_energy_eV": {"reaction": "2 CH4(g) + 2 NH3(g) → CH3C(N)N* + 5.5 H2(g)", "rev-vdW-DF2": 4.14, "r²SCAN+rVV10": 4.23, "optB88-vdW": 4.05, "RPBE": 5.54, "range": "1.49 eV, 33% of their mean size (0.18 eV without RPBE)", "signs": "agree"}, "in_rev-vdW-DF2": {"bonded": "C to 1 Cu; N to 3 Cu (×2)", "bonds_to_the_slab_Å": {"C5–Cu(s)": [2.12], "N6–Cu(s)": [1.94, 1.96, 2.13], "N7–Cu(s)": [1.94, 1.97, 2.14]}, "own_bonds_Å": {"C1–H2": 1.1, "C1–H3": 1.1, "C1–H4": 1.1, "C1–C5": 1.51, "C5–N6": 1.36, "C5–N7": 1.36}, "bader_charge_e": -1.22, "bader_charges_e": {"C1": 0.03, "H2": 0.04, "H3": 0.03, "H4": 0.03, "C5": 0.85, "N6": -1.09, "N7": -1.09}, "work_function_eV": {"clean": 5.02, "with_it": 4.7}, "d_band_centre_of_the_bonded_atoms_when_clean_eV": -2.44, "largest_move_of_a_slab_atom_Å": 0.24, "wavenumbers_cm-1": "70 87 156 230 263 323 330 519 529 617 879 955 1001 1147 1259 1338 1417 1418 2950 3016 3051", "poses_and_their_eV_above_it_on_the_structures_mesh": [["C to 1 Cu; N to 3 Cu (×2)", 0.0], ["C to 1 Cu; N to 3 Cu (×2)", 0.02], ["C to 1 Cu; N to 3 Cu (×2)", 0.1]], "structure_Å": "C1 0.00 0.00 3.12; H2 0.09 -0.66 4.00; H3 0.86 0.68 3.12; H4 -0.94 0.57 3.21; C5 -0.01 -0.86 1.88; N6 1.18 -1.24 1.33; N7 -1.20 -1.24 1.34; Cu(s) -0.02 -0.27 -0.15; Cu(s) 2.55 -0.38 0.22; Cu(s) 1.27 -2.69 0.04; Cu(s) -1.31 -2.69 0.05; Cu(s) -2.58 -0.38 0.24"}, "run_times": ["a search for a fragment's poses with the learned potential PET-MAD (71 atoms): 254 s on 16 vCPUs (Intel Xeon).", "relaxations with a learned potential, and not DFT (71 atoms): 15 s on one shared H100.", "rev-vdW-DF2 relaxation of a slab, 4 runs (64 to 71 atoms): 33 to 182 s each on 16 vCPUs (AMD EPYC).", "rev-vdW-DF2 single point on a slab, with a search for lower electronic states, 3 runs (64 to 71 atoms): 61 to 1,363 s each on 16 vCPUs (AMD EPYC, Intel Xeon).", "r²SCAN+rVV10 single point on a slab, with a search for lower electronic states, 2 runs (64 to 71 atoms): 156 to 218 s each on 16 vCPUs (AMD EPYC, Intel Xeon).", "optB88-vdW single point on a slab, with a search for lower electronic states, 2 runs (64 to 71 atoms): 51 to 81 s each on 16 vCPUs (AMD EPYC, Intel Xeon).", "RPBE single point on a slab, with a search for lower electronic states, 2 runs (64 to 71 atoms): 42 to 96 s each on 16 vCPUs (AMD EPYC, Intel Xeon).", "rev-vdW-DF2 force constants of an adsorbate by finite differences in the DFT code, 2 runs (71 atoms): 274 to 477 s each on 16 vCPUs (AMD EPYC)."]}